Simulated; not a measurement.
{"title": "Diffusion of La through WC, by W vacancies", "series": ["Guests in WC, on the W site", "La in conducting carbides, on a metal's site"], "method": "Plane-wave PAW DFT in our DFT code, in a neutral periodic cell of the ideal crystal, of fixed size, at 0 K, with no zero-point energy or spin–orbit coupling. The learned potentials PET-MAD-S 1.6 and PET-OMat-S 1.0 proposed starting structures, and give none of the values. r²SCAN relaxed them with quicker settings: a 2×2×2 k-mesh, a smearing of 0.2 eV, coarser grids, larger cores for a host's late metals, and plane waves that fade out around 390 eV. r²SCAN's energies are single points at those structures, on a 6×6×6 mesh (interpolated from a coarser one) with that cutoff at 390 eV and a search for lower electronic and magnetic states, and are extrapolated from a smearing of 0.1 eV to none. PBEsol, RPBE and optB86b-vdW gave single points on the coarse mesh, with spin only where r²SCAN has moments and with those structures stretched to each one's own lattice, and take r²SCAN's correction for the mesh.", "search": "As the barrier was high, each potential led a search of its own. In the one that is kept, the potential found 17 forms and tried 114 paths between them. Over both, r²SCAN made 50 relaxations, screened the saddles that could matter by single points, and made 31 climbing-image elastic bands, from bent starts. No saddle's vibrations were calculated. The search allows one vacancy, within 5.2 Å of the guest, and at most one host atom on a wrong site, so it leaves out clusters of vacancies. This is diffusion through the perfect lattice, while in a real film grain boundaries are often much faster.", "definitions": "The migration barrier is the highest saddle of the lowest path found on which the guest can travel without end, over the defect's lowest form. The pair has to travel as a whole, so the vacancy must also get round the guest, or leave it and come back. A binding energy is positive where the two attract. The activation energies are the highest saddle over the lone guest on its site, with and without the cost of making the vacancy, and hold at low temperature while few guests are paired. But where a vacancy costs less than the binding energy, most guests on these sites are paired in equilibrium, so the one with equilibrium vacancies counts from the pair, and equals the migration barrier. Clusters aren't allowed for. A guest that prefers another sort of site has to pay that difference too. A removed host atom goes to a reservoir at either of two limits. Each is where the host meets that pure element (body-centred cubic W; diamond) or, if that comes first, where the other element's vacancies cost nothing. Each method has its own limits, which are named as in r²SCAN. These are outer bounds, which ignore antisites, the host's other compounds and any that the guest would form. A relaxation volume is by how much the defect would swell the crystal at a fixed shape (which the bulk modulus also assumes), and directions are on the conventional cell's three axes.", "known_errors": "Against measurements, the main method's activation energies with equilibrium vacancies, taken at a pure element's chemical potential or midway between the two and not at these records' narrower limits, were 51% off on average (2.25 eV, and at worst 101% too high, for Mo in MoSi₂) for 10 cases in TiC, ZrC, NbC, NiAl, MoSi₂, TiSi₂, CoSi₂ and TiN, and 9 were too high. That misses our mark for the values. The other functionals erred alike. The cell's size and the search's limits explain a part. The rest, which wasn't tested, is probably that real samples are off stoichiometry, and diffuse by clusters of defects or along boundaries. So diffusion in a real film may be many decades faster. The barrier wasn't checked apart from the other terms. In tests, a final mesh 1.6 times as dense moved 9 barriers by 0.01 eV on average (0.4% of their size, and 0.03 eV at most), and 21 vacancies' formation energies by 0.03 eV on average (1.4% of their size, and 0.13 eV at most). Cells of twice the size moved 14 barriers by 0.09 eV on average (3.0% of their size, and 0.39 eV at most), and 12 vacancies' formation energies by 0.07 eV on average (2.3% of their size, and 0.29 eV at most). VASP in our DFT code's place moved 7 barriers by 0.01 eV on average (0.3% of their size, and 0.02 eV at most), and 4 vacancies' formation energies by 0.01 eV on average (0.3% of their size, and 0.02 eV at most). The search can miss a lower path or form. Of 53 routes that a test searched again, twice as hard and with other potentials, 4 ended with a saddle or a resting form over 0.1 eV lower, and 2 with one that much higher, by up to 23% of the barrier. Binding energies are less sure in proportion. The denser mesh moved 7 of them by 0.03 eV on average (9% of their size, and 0.06 eV at most), and the larger cells moved 10 by 0.04 eV (10%, and 0.14 eV at most).", "doubts": ["Some of these results are doubtful; see the notes after them."], "host": {"name": "WC", "structure": "WC type", "space_group": "P-6m2 (187)", "r²SCAN lattice constants, Å": [2.913, 2.913, 2.836], "r²SCAN bulk modulus, GPa": 404, "supercell": "128 sites, at least 11.34 Å from their images", "formation energy, eV per atom": {"r²SCAN": -0.23, "PBEsol": -0.25, "RPBE": -0.2, "optB86b-vdW": -0.25}, "r²SCAN mean Bader charges, e": {"W": 1.49, "C": -1.49}, "r²SCAN chemical potentials, in eV from the pure elements'": {"W-rich": {"W": 0.0, "C": -0.46}, "C-rich": {"W": -0.46, "C": 0.0}}}, "values": {"migration barrier, eV": {"r²SCAN": 4.61, "PBEsol": 4.67, "RPBE": 4.46, "optB86b-vdW": 4.52}, "vacancy's formation energy, eV": {"against pure W": {"r²SCAN": 6.5, "PBEsol": 6.75, "RPBE": 6.06, "optB86b-vdW": 6.54}, "W-rich": {"r²SCAN": 6.5, "PBEsol": 6.75, "RPBE": 6.06, "optB86b-vdW": 6.54}, "C-rich": {"r²SCAN": 6.04, "PBEsol": 6.26, "RPBE": 5.66, "optB86b-vdW": 6.05}}, "activation energy with equilibrium vacancies, eV": {"W-rich": {"r²SCAN": 8.47, "PBEsol": 8.86, "RPBE": 7.94, "optB86b-vdW": 8.52}, "C-rich": {"r²SCAN": 8.01, "PBEsol": 8.37, "RPBE": 7.54, "optB86b-vdW": 8.03}}, "binding energy of the lowest pair, eV": {"r²SCAN": 2.64, "PBEsol": 2.56, "RPBE": 2.58, "optB86b-vdW": 2.54}, "activation energy at a fixed concentration of vacancies, eV": {"r²SCAN": 1.96, "PBEsol": 2.11, "RPBE": 1.88, "optB86b-vdW": 1.98}, "r²SCAN binding energy of a pair 5.05 Å apart, partly with the quicker settings, eV": 0.23, "the path's highest hop that moves the guest": {"in which": "the guest moves 1.2 Å", "its top over the lowest pair, eV": {"r²SCAN": 1.28, "PBEsol": 1.42, "RPBE": 1.33, "optB86b-vdW": 1.33}}, "directions": "That barrier is for travel in all three dimensions.", "agreement": "r²SCAN, PBEsol, RPBE and optB86b-vdW put the migration barrier from 4.46 to 4.67 eV, a spread of 5% of r²SCAN's value."}, "rates": {"about": "Each is log₁₀ of a rate in s⁻¹, as ν exp(−E/kT) with that functional's energy. ν is 3.8 THz, the frequency in a sine-shaped well of the limiting hop's r²SCAN height, length and mass. That leaves out the entropy and the number of equivalent hops, which can add two or more decades, and an error of 0.1 eV is 0.75 decades at 400 °C.", "one pair's passages over the highest saddle": {"100 °C": {"r²SCAN": -49.7, "PBEsol": -50.5, "RPBE": -47.7, "optB86b-vdW": -48.5}, "400 °C": {"r²SCAN": -21.9, "PBEsol": -22.4, "RPBE": -20.8, "optB86b-vdW": -21.3}, "800 °C": {"r²SCAN": -9.1, "PBEsol": -9.4, "RPBE": -8.4, "optB86b-vdW": -8.6}}}, "the lowest form, in r²SCAN": {"form": "The guest is on a site of W, 0.53 Å from its centre. Empty site: W (2.3 Å from the guest).", "guest's nearest atoms' distances, Å": {"C": [2.3, 2.3, 2.3, 2.64, 2.64, 2.64]}, "guest's Bader charge, e": 1.34, "guest's Bader volume, Å³": 16.7, "guest's moment, μB": 0.0, "relaxation volume, Å³": 9.0, "atoms around the guest (x y z from it, Å)": "C 0.00 2.10 0.93; C -1.82 -1.05 0.93; C 1.82 -1.05 0.93; C 0.00 1.74 -1.98; C -1.51 -0.87 -1.98; C 1.51 -0.87 -1.98; W -1.48 2.59 -0.54; W -2.98 -0.02 -0.54; W 1.48 2.59 -0.54; W -1.51 -2.58 -0.54; W 1.51 -2.58 -0.54; W 2.98 -0.02 -0.54; W 0.00 0.00 -3.31; C -2.92 1.68 0.88; C 2.92 1.68 0.88; C 0.00 -3.37 0.88"}, "the highest saddle, in r²SCAN": {"on a hop in which": "an atom of W moves 2.88 Å", "that atom's nearest atoms' distances, Å": {"C": [1.89, 2.09, 2.14, 2.46]}, "guest's nearest atoms' distances, Å": {"C": [2.33, 2.35, 2.41, 2.48, 2.51, 2.53], "W": [2.96, 2.97, 3.01, 3.02, 3.02]}, "guest's Bader charge, e": 1.27, "guest's Bader volume, Å³": 15.7, "guest's moment, μB": 0.0, "relaxation volume, Å³": 12.2, "atoms around the guest (x y z from it, Å)": "C -1.79 -0.98 1.13; C 0.06 2.01 1.22; C 1.79 -0.93 1.33; C 1.54 -0.83 -1.76; C -1.55 -0.83 -1.80; C -0.01 1.80 -1.78; W 1.51 -2.53 -0.29; W -1.52 -2.54 -0.32; W 3.00 0.06 -0.22; W -3.00 0.03 -0.32; W -1.47 2.62 -0.31; W 1.47 2.66 -0.32; W 1.09 0.30 2.87; W -0.01 0.04 -3.11"}, "path": {"about": "Energies here are r²SCAN's with the quicker settings, over form A, which is the lowest with the final ones. These hops can be repeated without end, and each round advances the guest by 2.91 Å along [1 0 0] on average.", "forms": {"A": {"energy, eV": 0.0, "form": "The guest is on a site of W, 0.53 Å from its centre. Empty site: W (2.3 Å from the guest)."}, "B": {"energy, eV": 2.32, "form": "The guest is on a site of W, 0.11 Å from its centre. Empty site: W (4.0 Å from the guest)."}, "C": {"energy, eV": 0.97, "form": "The guest lies off the sites, 0.75 Å from the nearest. Empty or shared sites: W (0.8 Å from the guest), C (1.6 Å from the guest), W (2.2 Å from the guest). An atom of C (3.2 Å from the guest) lies off the sites, 1.44 Å from an atom of C."}, "D": {"energy, eV": 0.57, "form": "The guest lies off the sites, 0.77 Å from the nearest. Empty or shared sites: W (0.8 Å from the guest), C (1.6 Å from the guest), W (2.2 Å from the guest). An atom of C (2.7 Å from the guest) lies off the sites, 1.48 Å from an atom of C."}, "E": {"energy, eV": 0.97, "form": "The guest is on a site of W, 0.32 Å from its centre. Empty site: W (2.6 Å from the guest)."}, "F": {"energy, eV": 1.12, "form": "The guest lies off the sites, 1.49 Å from the nearest. Empty sites: W (1.5 Å from the guest), W (1.5 Å from the guest)."}}, "hops": [{"from": "A", "to": "B", "in which": "an atom of W moves 2.88 Å", "top, eV": 4.65}, {"from": "B", "to": "C", "in which": "an atom of W moves 2.66 Å and an atom of C moves 2.62 Å", "top, eV": 4.65}, {"from": "C", "to": "D", "in which": "an atom of C moves 1.99 Å", "top, eV": 1.6}, {"from": "D", "to": "E", "in which": "an atom of C moves 1.42 Å", "top, eV": 1.37}, {"from": "E", "to": "F", "in which": "the guest moves 1.2 Å", "top, eV": 1.35}, {"from": "F", "to": "E", "in which": "the guest moves 1.2 Å", "top, eV": 1.35}, {"from": "E", "to": "D", "in which": "an atom of C moves 1.42 Å", "top, eV": 1.37}, {"from": "D", "to": "C", "in which": "an atom of C moves 1.99 Å", "top, eV": 1.6}, {"from": "C", "to": "B", "in which": "an atom of W moves 2.66 Å and an atom of C moves 2.62 Å", "top, eV": 4.65}, {"from": "B", "to": "A", "in which": "an atom of W moves 2.88 Å", "top, eV": 4.65}]}, "notes_on_the_results": {"doubts": ["In r²SCAN the guest and a vacancy on the W sites still attract by 0.23 eV when 5.05 Å apart. If that comes from the cell's size, that site's solution, binding and activation energies are off by up to as much."]}, "run_times": ["r²SCAN relaxation of the perfect supercell, in our DFT code (128 atoms): 47 s on 16 vCPUs (AMD EPYC).", "r²SCAN single points at the full cutoff, on the fine mesh with a search for lower electronic states, and on the coarse mesh, in our DFT code, 2 runs (127 to 128 atoms): 577 to 744 s each on 16 vCPUs (AMD EPYC).", "single points in PBEsol, RPBE, optB86b-vdW, in our DFT code, 2 runs (127 to 128 atoms): 96 to 97 s each on 8 vCPUs (AMD EPYC).", "relaxations of a reference crystal or molecule in each functional, in our DFT code, 8 runs (1 to 8 atoms): 4 to 21 s each on 8 vCPUs (AMD EPYC).", "a search for forms and paths with the learned potential PET-OMat-S 1.0, which only proposes structures (127 atoms): 906 s on 8 vCPUs (Intel Xeon).", "a stretch of the search for the lowest path, which is many r²SCAN relaxations and elastic bands, in our DFT code, 2 runs (127 atoms): 257 to 536 s each on one H100.", "a search for forms and paths with the learned potential PET-MAD-S 1.6, which only proposes structures (127 atoms): 3,166 s on 8 vCPUs (AMD EPYC).", "r²SCAN single points at the full cutoff, on the fine mesh with a search for lower electronic states, and on the coarse mesh, in our DFT code, 6 runs (127 to 128 atoms): 30 to 36 s each on one H100.", "single points in PBEsol, RPBE, optB86b-vdW, in our DFT code, 2 runs (127 to 128 atoms): 17 to 28 s each on one H100.", "a search for single sites' forms with the learned potential PET-OMat-S 1.0, which only proposes structures, 2 runs (127 to 128 atoms): 77 to 351 s each on 4 vCPUs (AMD EPYC).", "r²SCAN relaxations of one site, in our DFT code, 2 runs (127 to 128 atoms): 47 to 170 s each on 8 vCPUs (AMD EPYC, AMD EPYC 9755)."]}